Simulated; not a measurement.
{"step": "Mo(NH3)P(PF3)* → Mo(NH3)P* + PF3*", "face": "β-Mo₂N(001)", "about": "Part of a network of reactions for the thermal atomic layer deposition of Mo2N on itself. The slab was cut from the crystal at rev-vdW-DF2's lattice (a = 4.244, c = 7.987 Å), and is 10.3 Å thick, with its lowest 67% of atoms held and Mo and N outermost. In rev-vdW-DF2 it had the lowest surface energy of 12 endings with the film's own formula, of 8 low-index faces that aren't polar, each in its smallest cell. In rev-vdW-DF2's tests of this slab with Cl, CO and an adatom, a finer k-mesh than the energies' moved an energy of adsorption by up to 0.03 eV (1.3%), a wider cell (where the site was the same) by 0.01 eV (0.4%), and more held layers by 0.01 eV (0.6%), where the percentages are of those energies' mean size. In rev-vdW-DF2 3.5% of the bulk crystal's phonon modes are imaginary, down to 125i cm⁻¹, so it may distort, though this slab didn't. By that functional's static energies this ending would take up more N wherever the film is stable, so a lone fragment here binds to a face that would probably be partly covered. Vibrations are taken on a rigid slab, so by the reduced mass the stretch of a bond to one of its N, other than H's, can be a quarter or more too low. The film is taken to be this form of the crystal, though it may grow in another, or be amorphous.", "method": "Plane-wave PAW DFT in our DFT code. rev-vdW-DF2 made the structures and vibrations, from starts that learned potentials proposed, and r²SCAN+rVV10, optB88-vdW and RPBE are single points on those structures. optB88-vdW is close kin to rev-vdW-DF2, so their agreement shows little, and RPBE has no dispersion, so it binds large fragments too weakly. A star marks what is adsorbed. Each fragment is alone in its cell on a clean face, where a film that grows is crowded and rough. Energies are electronic, with no zero-point energy unless they say so. The slab is Mo72N36, with its lowest 72 atoms held, in a cell of 1.08 nm² by 27.5 Å, with a dipole correction. Its k-mesh is 2×2 shifted for structures and 3×3 shifted for energies, which are extrapolated from a Gaussian smearing of 0.2 eV. Each energy had a search for lower electronic states. rev-vdW-DF2's also tested for a magnet, and the other methods have spin only where it found one. Wavenumbers are with the slab held still, so by the reduced mass the stretch of a bond to one of its atoms is too low, by up to about half where that atom is much the lighter. Reactants and products are each at their lowest found, and apart, from runs that aren't among those timed here. Atoms count as bonded within 1.22 times the sum of their covalent radii plus 0.1 Å, and hollows of different stacking aren't told apart.", "search": "The learned potential PET-MAD began 18 scans and 40 guesses with the bonds half made, and refined the lowest, which it also tried at 24 other places. Another learned potential climbed from 32 copies of the lowest tops. DFT tried 2 of the lowest paths, and a lower one may exist. Moves between sites and conformers are taken to be faster than the step. One calculator jumped between all these structures, which is the likely cause of any warning on its trajectory's energy.", "known_errors": ["Against 15 barriers of small molecules on Ru, Rh, Ir and NiAl, derived from measurements (three are those of functionals that match molecular beams, one of them RPBE), the mean absolute error was 0.41 eV (46% of the mean size) in rev-vdW-DF2, 0.50 (55%) in r²SCAN+rVV10, 0.35 (39%) in optB88-vdW and 0.16 (18%) in RPBE. On average rev-vdW-DF2 put the 7 from the gas 0.56 eV (77%) too low, the 5 splittings on the surface 0.29 eV (31%) too low and the 3 recombinations 0.28 eV (22%) too high. In rev-vdW-DF2, 29 differences between them of over 0.2 eV (0.87 on average) were 58% off, and 86% had the right sign. So rev-vdW-DF2 missed our pass mark (0.2 eV and 25%, with differences under 50% off and 85% right in sign). RPBE met it. Trends between faces are barely tested. No measured case had a halogen, a precursor or a large ligand, or was on Mo or a silicide.", "In all 26 whole reactions that were checked against tabulated enthalpies (of metal halides, carbonyls and RuO₄), all four methods put the way from the gaseous precursor to the film too far uphill, by a mean 1.6 to 1.9 eV a molecule (47% to 57% of the mean size). Their spread doesn't show this error, and how it's shared among the steps is unknown.", "A random 162 steps were searched again on PET-MAD alone, about three times as hard and from another seed. In rev-vdW-DF2 its top was over 0.1 eV lower (about 14% of a typical barrier) in 24, and that much higher in 11. Only 10 of the lower ones were converged saddles that lead to the products, and those were at most 0.5 eV lower.", "As a test of the program alone, VASP made r²SCAN+rVV10 single points on the same structures for 1099 steps of smaller fragments without spin. Its barriers differed from our DFT code's by a mean 0.004 eV (0.6% of their mean size), and by at most 0.03."], "outcome": "On the lowest proposed path DFT couldn't converge this step's saddle, so the barrier is only an estimate, which may be too high or too low. The top is no stationary point: DFT relaxed it with its reacting coordinates held where PET-MAD's path was highest, and with springs on any other bond within the adsorbate that was about to part. Its distances from the slab were held too, as a first relaxation slid away from that point or was otherwise unsound. ", "reaction_energy_eV": {"rev-vdW-DF2": 0.18, "r²SCAN+rVV10": 0.27, "optB88-vdW": 0.21, "RPBE": 0.05, "range": "0.22 eV, 124% of their mean size (0.09 eV without RPBE)", "signs": "agree"}, "in_rev-vdW-DF2": {"apart": {"Mo(NH3)P(PF3)*": "Mo to 4 Mo and 1 N; F to 1 Mo (×2); P to 4 Mo", "Mo(NH3)P*": "Mo to 3 Mo and 1 N; P to 4 Mo", "PF3*": "F to 1 Mo; P to 2 Mo"}, "at_the_top": {"bonds_to_the_slab_Å": {"Mo1–N(s)": [2.03], "Mo1–Mo(s)": [2.42, 2.89, 3.03], "F2–Mo(s)": [2.26], "F5–Mo(s)": [2.38], "P10–Mo(s)": [2.51, 2.51, 2.55, 2.63]}, "own_bonds_Å": {"Mo1–P3": 2.4, "F2–P3": 1.72, "P3–F4": 1.63, "P3–F5": 1.7, "Mo1–N6": 2.29, "Mo1–P10": 2.54}, "bader_charge_e": -0.76, "bader_charges_e": {"Mo1": 0.7, "F2": -0.79, "P3": 1.63, "F4": -0.8, "F5": -0.8, "N6": -1.05, "P10": -0.82}, "work_function_eV": {"clean": 4.15, "with_it": 3.51}, "d_band_centre_of_the_bonded_atoms_when_clean_eV": -0.31, "largest_move_of_a_slab_atom_Å": 0.26, "wavenumbers_cm-1": "36 50 72 80 93 126 141 144 158 189 208 228 243 253 293 304 361 364 460 476 533 574 581 680 1183 1590 1596 3348 3449 3462", "structure_Å": "Mo1 0.00 0.00 1.62; F2 0.76 -3.55 1.95; P3 -0.41 -2.30 2.15; F4 -0.39 -2.58 3.76; F5 -1.61 -3.49 2.00; N6 0.33 0.35 3.86; H7 -0.54 0.39 4.40; H8 0.84 1.22 4.00; H9 0.89 -0.41 4.26; P10 2.46 0.53 1.25; Mo(s) 1.10 -0.96 -0.31; N(s) -0.56 0.67 -0.21; Mo(s) -2.01 -0.96 -0.21; Mo(s) 1.16 2.12 -0.21; Mo(s) 0.99 -3.90 -0.27; Mo(s) -1.96 -3.90 -0.32; Mo(s) 4.00 2.03 -0.26; Mo(s) 3.97 -0.78 -0.24"}}, "notes": ["Past the top further bonds part, to give Mo(NH3)P* + PF* + 2 F*, so the path doesn't end at the equation's products, and any backward rate follows only from detailed balance.", "In r²SCAN+rVV10, optB88-vdW the top lies below the reactants or the products, so the barrier is only the rise to the higher of those."], "run_times": ["a search for a fragment's poses with the learned potential PET-MAD (118 atoms): 1,678 s on 16 vCPUs (Intel Xeon).", "a search for a step's saddles with the learned potential PET-MAD (118 atoms): 3,594 s on 16 vCPUs (Intel Xeon).", "rev-vdW-DF2 search for a saddle and its ends in our DFT code, with the learned potential PET-MAD choosing the steps, 3 runs (118 atoms): 1,379 to 3,912 s each on 16 vCPUs (AMD EPYC, Intel Xeon).", "rev-vdW-DF2 relaxation of a slab in our DFT code (108 atoms): 56 s on 16 vCPUs (AMD EPYC).", "rev-vdW-DF2 single point on a slab in our DFT code, with a search for lower electronic states, 3 runs (108 to 118 atoms): 31 to 1,487 s each on 16 vCPUs (AMD EPYC, Intel Xeon).", "r²SCAN+rVV10 single point on a slab in our DFT code, with a search for lower electronic states, 2 runs (108 to 118 atoms): 227 to 281 s each on 16 vCPUs (AMD EPYC, Intel Xeon).", "optB88-vdW single point on a slab in our DFT code, with a search for lower electronic states, 2 runs (108 to 118 atoms): 95 to 115 s each on 16 vCPUs (AMD EPYC, Intel Xeon).", "RPBE single point on a slab in our DFT code, with a search for lower electronic states, 2 runs (108 to 118 atoms): 122 to 199 s each on 16 vCPUs (Intel Xeon).", "searches for saddles and their ends with a learned potential, and not DFT (118 atoms): 19 s on one shared H100.", "rev-vdW-DF2 relaxation of a held top in our DFT code, with the learned potential PET-MAD choosing the steps (118 atoms): 457 s on 16 vCPUs (Intel Xeon).", "rev-vdW-DF2 force constants of an adsorbate by finite differences in our DFT code, 2 runs (118 atoms): 695 to 799 s each on 16 vCPUs (AMD EPYC)."]}